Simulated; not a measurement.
{"step": "BO* → B* + O*", "face": "RhAl(110)", "about": "Part of a survey of atoms and small clusters of C, B, Si and P, some with N or O, which a precursor or co-reactant might leave in the thermal atomic layer deposition of RhAl on itself. The slab was cut from the crystal at rev-vdW-DF2's lattice (a = 2.990 Å), and is 6.4 Å thick, with its lowest 50% of atoms held and Al and Rh outermost. In rev-vdW-DF2 it had the lowest surface energy of 8 endings of 5 low-index faces that aren't polar, each in its smallest cell, at chemical potentials midway between those of the film's equilibria with its two neighbouring solids. In rev-vdW-DF2's tests of this slab with Cl, CO and an adatom, a finer k-mesh than the energies' moved an energy of adsorption by up to 0.04 eV (2.3%), a wider cell (where the site was the same) by 0.009 eV (0.5%), and more held layers by 0.06 eV (3.7%), where the percentages are of those energies' mean size.", "method": "Plane-wave PAW DFT in our DFT code. rev-vdW-DF2 made the structures and vibrations, from starts that learned potentials proposed, and r²SCAN+rVV10, optB88-vdW and RPBE are single points on those structures. optB88-vdW is close kin to rev-vdW-DF2, so their agreement shows little, and RPBE has no dispersion, so it binds large fragments too weakly. A star marks what is adsorbed. Each fragment is alone in its cell on a clean face, where a film that grows is crowded and rough. Energies are electronic, with no zero-point energy unless they say so. The slab is Al32Rh32, with its lowest 32 atoms held, in a cell of 1.01 nm² by 22.5 Å, with a dipole correction. Its k-mesh is 2×2 shifted for structures and 3×3 for energies, which are extrapolated from a Gaussian smearing of 0.2 eV. Each energy had a search for lower electronic states. rev-vdW-DF2's also tested for a magnet, and the other methods have spin only where it found one. Wavenumbers are with the slab held still, so by the reduced mass the stretch of a bond to one of its atoms is too low, by up to about half where that atom is much the lighter. Reactants and products are each at their lowest found, and apart, from runs that aren't among those timed here. Atoms count as bonded within 1.22 times the sum of their covalent radii plus 0.1 Å, and hollows of different stacking aren't told apart.", "search": "The learned potential PET-MAD began 18 scans and 40 guesses with the bonds half made, and refined the lowest, which it also tried at 24 other places. Another learned potential climbed from 32 copies of the lowest tops. DFT tried 1 of the lowest paths, and a lower one may exist. Moves between sites and conformers are taken to be faster than the step. One calculator jumped between all these structures, which is the likely cause of any warning on its trajectory's energy.", "known_errors": ["Against 15 barriers of small molecules on Ru, Rh, Ir and NiAl, derived from measurements (three are those of functionals that match molecular beams, one of them RPBE), the mean absolute error was 0.41 eV (46% of the mean size) in rev-vdW-DF2, 0.50 (55%) in r²SCAN+rVV10, 0.35 (39%) in optB88-vdW and 0.16 (18%) in RPBE. On average rev-vdW-DF2 put the 7 from the gas 0.56 eV (77%) too low, the 5 splittings on the surface 0.29 eV (31%) too low and the 3 recombinations 0.28 eV (22%) too high. In rev-vdW-DF2, 29 differences between them of over 0.2 eV (0.87 on average) were 58% off, and 86% had the right sign. So rev-vdW-DF2 missed our pass mark (0.2 eV and 25%, with differences under 50% off and 85% right in sign). RPBE met it. Trends between faces are barely tested. No measured case had a halogen, a precursor or a large ligand, or was on Mo or a silicide.", "No measured case had B, Si, P, a bare cluster or a C–C scission, and the error in an energy of formation grows with each atom.", "A random 162 steps were searched again on PET-MAD alone, about three times as hard and from another seed. In rev-vdW-DF2 its top was over 0.1 eV lower (about 14% of a typical barrier) in 24, and that much higher in 11. Only 10 of the lower ones were converged saddles that lead to the products, and those were at most 0.5 eV lower.", "As a test of the program alone, VASP made r²SCAN+rVV10 single points on the same structures for 1099 steps of smaller fragments without spin. Its barriers differed from our DFT code's by a mean 0.004 eV (0.6% of their mean size), and by at most 0.03."], "outcome": "The top is a saddle that was converged on DFT's forces, with a negative curvature along its mode. DFT relaxations from its two sides gave the structures before and after it. Those could stop at 0.05 eV/Å, so either may be a shelf and no true minimum.", "top_above_the_reactants_eV": {"rev-vdW-DF2": 1.82, "r²SCAN+rVV10": 1.88, "optB88-vdW": 1.82, "RPBE": 2.12, "range": "0.30 eV, 16% of their mean size (0.06 eV without RPBE)"}, "reaction_energy_eV": {"rev-vdW-DF2": 1.0, "r²SCAN+rVV10": 0.91, "optB88-vdW": 0.98, "RPBE": 1.29, "range": "0.38 eV, 36% of their mean size (0.09 eV without RPBE)", "signs": "agree"}, "rates": {"about": "By transition-state theory, at kT/h over the highest in free energy of the top and the two sides, with no tunnelling, diffusion or count of equivalent paths. Where two fragments meet, a constant is per site, and is to be multiplied by both coverages. The adsorbate's atoms vibrate harmonically on a rigid slab, with imaginary modes and those under 50 cm⁻¹ raised to that, which understates the entropy of what is loosely bound.", "°C": [200, 300, 400], "forward": {"rev-vdW-DF2_zero_point_change_to_the_top_eV": -0.04, "rev-vdW-DF2_prefactor_over_the_top_at_300_°C_per_s": "3.0e+11", "log10_rate_constant_per_s": {"rev-vdW-DF2": [-7.5, -4.2, -1.9], "r²SCAN+rVV10": [-8.1, -4.7, -2.3], "optB88-vdW": [-7.5, -4.2, -1.9], "RPBE": [-10.7, -6.9, -4.2], "range": [3.2, 2.7, 2.3], "range_without_RPBE": [0.6, 0.5, 0.4]}}, "backward": {"rev-vdW-DF2_zero_point_change_to_the_top_eV": -0.03, "rev-vdW-DF2_prefactor_over_the_top_at_300_°C_per_s": "5.9e+12", "log10_rate_constant_per_s": {"rev-vdW-DF2": [4.3, 5.8, 6.9], "r²SCAN+rVV10": [2.8, 4.6, 5.8], "optB88-vdW": [4.1, 5.7, 6.7], "RPBE": [4.2, 5.7, 6.8], "range": [1.5, 1.2, 1.1], "range_without_RPBE": [1.5, 1.2, 1.1]}}}, "in_rev-vdW-DF2": {"apart": {"BO*": "B to 2 Rh", "B*": "B to 2 Al and 2 Rh", "O*": "O to 2 Al and 1 Rh"}, "along_the_path": {"before": {"eV_against_the_top_on_the_structures_mesh": -1.81, "parting_B1–O2_Å": 1.28, "bonded": "B to 1 Al and 2 Rh; O to 1 Al"}, "top": {"eV_against_the_top_on_the_structures_mesh": 0.0, "parting_B1–O2_Å": 2.03, "bonded": "B to 2 Al and 2 Rh; O to 2 Al and 1 Rh"}, "after": {"eV_against_the_top_on_the_structures_mesh": -0.68, "parting_B1–O2_Å": 3.19, "bonded": "B to 2 Al and 2 Rh; O to 2 Al and 1 Rh"}}, "at_the_top": {"bonds_to_the_slab_Å": {"B1–Rh(s)": [1.95, 1.98], "B1–Al(s)": [2.46, 2.58], "O2–Al(s)": [1.85, 1.9], "O2–Rh(s)": [2.3]}, "bader_charge_e": -1.23, "bader_charges_e": {"B1": 0.19, "O2": -1.42}, "work_function_eV": {"clean": 5.05, "with_it": 5.11}, "d_band_centre_of_the_bonded_atoms_when_clean_eV": -1.61, "largest_move_of_a_slab_atom_Å": 0.21, "wavenumbers_cm-1": "329i 234 362 447 499 546", "structure_Å": "B1 0.00 0.00 1.16; O2 0.57 -1.94 1.19; Al(s) -1.84 1.41 0.04; Al(s) 1.85 -1.21 0.07; Rh(s) 0.82 1.25 -0.09; Rh(s) -1.04 -1.02 -0.18; Al(s) 0.08 -3.47 0.17"}}, "run_times": ["a search for a fragment's poses with the learned potential PET-MAD (66 atoms): 145 s on 16 vCPUs (Intel Xeon).", "a search for a step's saddles with the learned potential PET-MAD (66 atoms): 466 s on 16 vCPUs (AMD EPYC).", "rev-vdW-DF2 search for a saddle and its ends in our DFT code, with the learned potential PET-MAD choosing the steps (66 atoms): 320 s on 16 vCPUs (Intel Xeon).", "rev-vdW-DF2 relaxation of a slab in our DFT code (64 atoms): 21 s on 16 vCPUs (AMD EPYC).", "rev-vdW-DF2 single point on a slab in our DFT code, with a search for lower electronic states, 3 runs (64 to 66 atoms): 12 to 930 s each on 16 vCPUs (AMD EPYC, Intel Xeon).", "r²SCAN+rVV10 single point on a slab in our DFT code, with a search for lower electronic states, 2 runs (64 to 66 atoms): 55 to 155 s each on 16 vCPUs (AMD EPYC, Intel Xeon).", "optB88-vdW single point on a slab in our DFT code, with a search for lower electronic states, 2 runs (64 to 66 atoms): 19 to 50 s each on 16 vCPUs (AMD EPYC).", "RPBE single point on a slab in our DFT code, with a search for lower electronic states, 2 runs (64 to 66 atoms): 16 to 43 s each on 16 vCPUs (AMD EPYC).", "searches for saddles and their ends with a learned potential, and not DFT (66 atoms): 9 s on one shared H100.", "rev-vdW-DF2 force constants of an adsorbate by finite differences in our DFT code (66 atoms): 98 s on 16 vCPUs (AMD EPYC)."]}